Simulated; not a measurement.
{"series": "Hf0.75Zr0.25O2 with 1 X on cation sites and 1 anion vacancy, in a cell of 32 formula units, stress-free", "what_changes": "the element X", "about": "These values are gathered from the members' own records, and the series may have further members that aren't given here. A pair of members is compared in the methods that have both. The methods disagree on it if two put it in opposite orders, each by more than any stated margin, and it's otherwise too close to tell if one is within that margin. Signs are counted likewise. A percentage is null where the mean size is within the margin. Agreement between methods doesn't show that they're right.", "quantities": [{"quantity": "the monoclinic (P2₁/c) phase's energy over the polar phase's, in meV per formula unit", "methods_and_checks": ["DFT, from structures that the learned potential PET-MAD proposed. Each semilocal functional has its own relaxations, and any other method is a single point on those of r²SCAN+rVV10. The nearest checks against measurements follow, for r²SCAN+rVV10. The tetragonal phase's energy over the monoclinic's at 0 K, against the heats of that change in hot HfO2 and ZrO2: 28% too high on 2 values (mark 30%); the change is 98% off. This missed our marks. Whether the dopants with which one lab found a high remanent polarisation (Y, La, Sr, Ba, Nd, Sm and Er) favour polar over monoclinic HfO2, at 6.25%, more than those with a low one (Al, Ga, In, Mg, Co and Ni): 42 of 42 pairs go the right way. This met our marks. The order within either group wasn't tested. Which way HfO2's phases move with more Y, Sr, Ba, Mg or Ce, against experiment: 5 of 6 go the right way. This met our marks. The wrong one is Mg's."], "members": [{"member": "Sr", "r²SCAN+rVV10": -28.0, "r²SCAN": -44.7, "PBEsol": -44.3, "LDA": -32.6, "HSE06": -53.7}, {"member": "Mg", "r²SCAN+rVV10": -40.6, "r²SCAN": -57.2, "PBEsol": -56.5, "LDA": -44.8, "HSE06": -66.7}, {"member": "Ca", "r²SCAN+rVV10": -35.1, "r²SCAN": -51.8, "PBEsol": -51.4, "LDA": -39.8, "HSE06": -61.4}, {"member": "Ba", "r²SCAN+rVV10": -25.7, "r²SCAN": -41.4, "PBEsol": -41.1, "LDA": -30.0, "HSE06": -49.4}], "agreement": {"margin": 2.0, "all methods": {"on_each_member's_sign": {"agree": 4, "disagree": 0}, "on_each_pair's_order": {"agree": 6, "disagree": 0}}, "r²SCAN against r²SCAN+rVV10": {"on_each_member's_sign": {"agree": 4, "disagree": 0}, "on_each_pair's_order": {"agree": 6, "disagree": 0}, "mean_difference": -16.4, "mean_absolute_difference_as_percent_of_the_mean_size": 50.8, "mean_absolute_difference_in_changes_between_members_as_percent_of_their_mean_size": 6.0}, "PBEsol against r²SCAN+rVV10": {"on_each_member's_sign": {"agree": 4, "disagree": 0}, "on_each_pair's_order": {"agree": 6, "disagree": 0}, "mean_difference": -16.0, "mean_absolute_difference_as_percent_of_the_mean_size": 49.4, "mean_absolute_difference_in_changes_between_members_as_percent_of_their_mean_size": 6.0}, "LDA against r²SCAN+rVV10": {"on_each_member's_sign": {"agree": 4, "disagree": 0}, "on_each_pair's_order": {"agree": 6, "disagree": 0}, "mean_difference": -4.45, "mean_absolute_difference_as_percent_of_the_mean_size": 13.8, "mean_absolute_difference_in_changes_between_members_as_percent_of_their_mean_size": 3.5}, "HSE06 against r²SCAN+rVV10": {"on_each_member's_sign": {"agree": 4, "disagree": 0}, "on_each_pair's_order": {"agree": 6, "disagree": 0}, "mean_difference": -25.4, "mean_absolute_difference_as_percent_of_the_mean_size": 78.7, "mean_absolute_difference_in_changes_between_members_as_percent_of_their_mean_size": 15.8}}}, {"quantity": "the tetragonal (P4₂/nmc) phase's energy over the polar phase's, in meV per formula unit", "methods_and_checks": ["DFT, from structures that the learned potential PET-MAD proposed. Each semilocal functional has its own relaxations, and any other method is a single point on those of r²SCAN+rVV10. The nearest checks against measurements follow, for r²SCAN+rVV10. The tetragonal phase's energy over the monoclinic's at 0 K, against the heats of that change in hot HfO2 and ZrO2: 28% too high on 2 values (mark 30%); the change is 98% off. This missed our marks. Whether the dopants with which one lab found a high remanent polarisation (Y, La, Sr, Ba, Nd, Sm and Er) favour polar over monoclinic HfO2, at 6.25%, more than those with a low one (Al, Ga, In, Mg, Co and Ni): 42 of 42 pairs go the right way. This met our marks. The order within either group wasn't tested. Which way HfO2's phases move with more Y, Sr, Ba, Mg or Ce, against experiment: 5 of 6 go the right way. This met our marks. The wrong one is Mg's."], "members": [{"member": "Sr", "note": "Its own record lists a doubt. The cell that is listed as tetragonal is so only on average. It has distorted with the cell's own period, and only 33% of the Hf and Zr that could have eight bonds keep them. An undistorted tetragonal phase would lie higher.", "r²SCAN+rVV10": 32.5, "r²SCAN": 34.7, "PBEsol": 29.6, "LDA": 21.9, "HSE06": 33.6}, {"member": "Mg", "r²SCAN+rVV10": 47.4, "r²SCAN": 50.3, "PBEsol": 44.6, "LDA": 33.8, "HSE06": 47.6}, {"member": "Ca", "r²SCAN+rVV10": 45.1, "r²SCAN": 48.2, "PBEsol": 42.4, "LDA": 31.2, "HSE06": 45.1}, {"member": "Ba", "note": "Its own record lists a doubt. The cell that is listed as tetragonal is so only on average. It has distorted with the cell's own period, and only 59% of the Hf and Zr that could have eight bonds keep them. An undistorted tetragonal phase would lie higher.", "r²SCAN+rVV10": 48.3, "r²SCAN": 50.7, "PBEsol": 42.1, "LDA": 33.4, "HSE06": 45.1}], "agreement": {"margin": 2.0, "all methods": {"on_each_member's_sign": {"agree": 4, "disagree": 0}, "on_each_pair's_order": {"agree": 4, "disagree": 0, "too_close_to_tell": 2}}, "r²SCAN against r²SCAN+rVV10": {"on_each_member's_sign": {"agree": 4, "disagree": 0}, "on_each_pair's_order": {"agree": 5, "disagree": 0, "too_close_to_tell": 1}, "mean_difference": 2.65, "mean_absolute_difference_as_percent_of_the_mean_size": 6.1, "mean_absolute_difference_in_changes_between_members_as_percent_of_their_mean_size": 6.4}, "PBEsol against r²SCAN+rVV10": {"on_each_member's_sign": {"agree": 4, "disagree": 0}, "on_each_pair's_order": {"agree": 4, "disagree": 0, "too_close_to_tell": 2}, "mean_difference": -3.65, "mean_absolute_difference_as_percent_of_the_mean_size": 8.4, "mean_absolute_difference_in_changes_between_members_as_percent_of_their_mean_size": 21.3}, "LDA against r²SCAN+rVV10": {"on_each_member's_sign": {"agree": 4, "disagree": 0}, "on_each_pair's_order": {"agree": 5, "disagree": 0, "too_close_to_tell": 1}, "mean_difference": -13.2, "mean_absolute_difference_as_percent_of_the_mean_size": 30.6, "mean_absolute_difference_in_changes_between_members_as_percent_of_their_mean_size": 26.6}, "HSE06 against r²SCAN+rVV10": {"on_each_member's_sign": {"agree": 4, "disagree": 0}, "on_each_pair's_order": {"agree": 4, "disagree": 0, "too_close_to_tell": 2}, "mean_difference": -0.475, "mean_absolute_difference_as_percent_of_the_mean_size": 2.6, "mean_absolute_difference_in_changes_between_members_as_percent_of_their_mean_size": 26.4}}}, {"quantity": "the polar phase's gap, in eV", "methods_and_checks": ["DFT, from structures that the learned potential PET-MAD proposed. Each semilocal functional has its own relaxations, and any other method is a single point on those of r²SCAN+rVV10. The gap counts a defect's level. The nearest checks against measurements follow. The HSE06 gap, against a film of Hf0.5Zr0.5O2: 6% too high on 1 value (mark 10%). This met our marks."], "members": [{"member": "Sr", "r²SCAN+rVV10": 4.0, "r²SCAN": 4.05, "PBEsol": 3.55, "LDA": 3.52, "HSE06": 5.12}, {"member": "Mg", "r²SCAN+rVV10": 4.06, "r²SCAN": 4.13, "PBEsol": 3.65, "LDA": 3.62, "HSE06": 5.22}, {"member": "Ca", "r²SCAN+rVV10": 3.91, "r²SCAN": 3.99, "PBEsol": 3.53, "LDA": 3.48, "HSE06": 5.06}, {"member": "Ba", "r²SCAN+rVV10": 4.28, "r²SCAN": 4.29, "PBEsol": 3.76, "LDA": 3.75, "HSE06": 5.36}], "agreement": {"margin": 0.03, "all methods": {"on_each_member's_sign": {"agree": 4, "disagree": 0}, "on_each_pair's_order": {"agree": 5, "disagree": 0, "too_close_to_tell": 1}}, "r²SCAN against r²SCAN+rVV10": {"on_each_member's_sign": {"agree": 4, "disagree": 0}, "on_each_pair's_order": {"agree": 6, "disagree": 0}, "mean_difference": 0.0525, "mean_absolute_difference_as_percent_of_the_mean_size": 1.3, "mean_absolute_difference_in_changes_between_members_as_percent_of_their_mean_size": 19.7}, "PBEsol against r²SCAN+rVV10": {"on_each_member's_sign": {"agree": 4, "disagree": 0}, "on_each_pair's_order": {"agree": 5, "disagree": 0, "too_close_to_tell": 1}, "mean_difference": -0.44, "mean_absolute_difference_as_percent_of_the_mean_size": 10.8, "mean_absolute_difference_in_changes_between_members_as_percent_of_their_mean_size": 39.3}, "LDA against r²SCAN+rVV10": {"on_each_member's_sign": {"agree": 4, "disagree": 0}, "on_each_pair's_order": {"agree": 6, "disagree": 0}, "mean_difference": -0.47, "mean_absolute_difference_as_percent_of_the_mean_size": 11.6, "mean_absolute_difference_in_changes_between_members_as_percent_of_their_mean_size": 29.1}, "HSE06 against r²SCAN+rVV10": {"on_each_member's_sign": {"agree": 4, "disagree": 0}, "on_each_pair's_order": {"agree": 6, "disagree": 0}, "mean_difference": 1.13, "mean_absolute_difference_as_percent_of_the_mean_size": 27.8, "mean_absolute_difference_in_changes_between_members_as_percent_of_their_mean_size": 23.1}}}, {"quantity": "the barrier to uniform reversal by the tetragonal structure, in meV per formula unit", "methods_and_checks": ["DFT, from structures that the learned potential PET-MAD proposed. Each semilocal functional has its own relaxations, and any other method is a single point on those of r²SCAN+rVV10. A barrier is its top over the starting state, so it leaves out the larger climb from any lower structure on the way. Barriers have no measured values. The nearest checks against measurements follow, for r²SCAN+rVV10. The steepest slope of a uniform reversal's energy against its polarisation, on the route where it's least, against the coercive fields along c of (111) HfO2 films with Ce, Y or Zr: 7.7 times as large on 5 values (mark 50%). This missed our marks. Films switch by nuclei and moving walls."], "members": [{"member": "Sr", "r²SCAN+rVV10": 66.2, "r²SCAN": 65.2, "PBEsol": 60.8, "LDA": 58.2, "HSE06": 60.3}, {"member": "Mg", "r²SCAN+rVV10": 57.7, "r²SCAN": 57.5, "PBEsol": 54.0, "LDA": 50.4, "HSE06": 54.0}, {"member": "Ca", "r²SCAN+rVV10": 57.4, "r²SCAN": 57.0, "PBEsol": 54.1, "LDA": 51.0, "HSE06": 53.5}, {"member": "Ba", "r²SCAN+rVV10": 76.8, "r²SCAN": 73.4, "PBEsol": 69.7, "LDA": 70.1, "HSE06": 67.0}], "agreement": {"margin": 2.0, "all methods": {"on_each_member's_sign": {"agree": 4, "disagree": 0}, "on_each_pair's_order": {"agree": 5, "disagree": 0, "too_close_to_tell": 1}}, "r²SCAN against r²SCAN+rVV10": {"on_each_member's_sign": {"agree": 4, "disagree": 0}, "on_each_pair's_order": {"agree": 5, "disagree": 0, "too_close_to_tell": 1}, "mean_difference": -1.25, "mean_absolute_difference_as_percent_of_the_mean_size": 1.9, "mean_absolute_difference_in_changes_between_members_as_percent_of_their_mean_size": 15.3}, "PBEsol against r²SCAN+rVV10": {"on_each_member's_sign": {"agree": 4, "disagree": 0}, "on_each_pair's_order": {"agree": 5, "disagree": 0, "too_close_to_tell": 1}, "mean_difference": -4.88, "mean_absolute_difference_as_percent_of_the_mean_size": 7.6, "mean_absolute_difference_in_changes_between_members_as_percent_of_their_mean_size": 19.6}, "LDA against r²SCAN+rVV10": {"on_each_member's_sign": {"agree": 4, "disagree": 0}, "on_each_pair's_order": {"agree": 5, "disagree": 0, "too_close_to_tell": 1}, "mean_difference": -7.1, "mean_absolute_difference_as_percent_of_the_mean_size": 11.0, "mean_absolute_difference_in_changes_between_members_as_percent_of_their_mean_size": 8.1}, "HSE06 against r²SCAN+rVV10": {"on_each_member's_sign": {"agree": 4, "disagree": 0}, "on_each_pair's_order": {"agree": 5, "disagree": 0, "too_close_to_tell": 1}, "mean_difference": -5.83, "mean_absolute_difference_as_percent_of_the_mean_size": 9.0, "mean_absolute_difference_in_changes_between_members_as_percent_of_their_mean_size": 30.4}}}, {"quantity": "the barrier to uniform reversal across the cation planes, in meV per formula unit", "methods_and_checks": ["DFT, from structures that the learned potential PET-MAD proposed. Each semilocal functional has its own relaxations, and any other method is a single point on those of r²SCAN+rVV10. A barrier is its top over the starting state, so it leaves out the larger climb from any lower structure on the way. Barriers have no measured values. The nearest checks against measurements follow, for r²SCAN+rVV10. The steepest slope of a uniform reversal's energy against its polarisation, on the route where it's least, against the coercive fields along c of (111) HfO2 films with Ce, Y or Zr: 7.7 times as large on 5 values (mark 50%). This missed our marks. Films switch by nuclei and moving walls."], "members": [{"member": "Sr", "r²SCAN+rVV10": 152.0, "r²SCAN": 163.7, "PBEsol": 154.8, "LDA": 152.0, "HSE06": 181.7}, {"member": "Mg", "r²SCAN+rVV10": 150.0, "r²SCAN": 160.9, "PBEsol": 152.3, "LDA": 149.5, "HSE06": 177.8}, {"member": "Ca", "r²SCAN+rVV10": 155.9, "r²SCAN": 167.7, "PBEsol": 158.3, "LDA": 155.7, "HSE06": 186.1}, {"member": "Ba", "r²SCAN+rVV10": 148.8, "r²SCAN": 159.9, "PBEsol": 150.4, "LDA": 147.2, "HSE06": 177.1}], "agreement": {"margin": 2.0, "all methods": {"on_each_member's_sign": {"agree": 4, "disagree": 0}, "on_each_pair's_order": {"agree": 4, "disagree": 0, "too_close_to_tell": 2}}, "r²SCAN against r²SCAN+rVV10": {"on_each_member's_sign": {"agree": 4, "disagree": 0}, "on_each_pair's_order": {"agree": 4, "disagree": 0, "too_close_to_tell": 2}, "mean_difference": 11.4, "mean_absolute_difference_as_percent_of_the_mean_size": 7.5, "mean_absolute_difference_in_changes_between_members_as_percent_of_their_mean_size": 14.2}, "PBEsol against r²SCAN+rVV10": {"on_each_member's_sign": {"agree": 4, "disagree": 0}, "on_each_pair's_order": {"agree": 4, "disagree": 0, "too_close_to_tell": 2}, "mean_difference": 2.28, "mean_absolute_difference_as_percent_of_the_mean_size": 1.5, "mean_absolute_difference_in_changes_between_members_as_percent_of_their_mean_size": 15.9}, "LDA against r²SCAN+rVV10": {"on_each_member's_sign": {"agree": 4, "disagree": 0}, "on_each_pair's_order": {"agree": 4, "disagree": 0, "too_close_to_tell": 2}, "mean_difference": -0.575, "mean_absolute_difference_as_percent_of_the_mean_size": 0.4, "mean_absolute_difference_in_changes_between_members_as_percent_of_their_mean_size": 21.9}, "HSE06 against r²SCAN+rVV10": {"on_each_member's_sign": {"agree": 4, "disagree": 0}, "on_each_pair's_order": {"agree": 4, "disagree": 0, "too_close_to_tell": 2}, "mean_difference": 29.0, "mean_absolute_difference_as_percent_of_the_mean_size": 19.1, "mean_absolute_difference_in_changes_between_members_as_percent_of_their_mean_size": 36.9}}}, {"quantity": "the barrier on the lowest free path found, in meV per formula unit", "methods_and_checks": ["DFT, from structures that the learned potential PET-MAD proposed. Each semilocal functional has its own relaxations, and any other method is a single point on those of r²SCAN+rVV10. A barrier is its top over the starting state, so it leaves out the larger climb from any lower structure on the way. On a free path the rows of atoms needn't reverse in step, so its barrier depends on the cell's size. The main method is r²SCAN+rVV10. The other methods have only the saddle that is highest in the main one. Barriers have no measured values. The nearest checks against measurements follow, for r²SCAN+rVV10. The steepest slope of a uniform reversal's energy against its polarisation, on the route where it's least, against the coercive fields along c of (111) HfO2 films with Ce, Y or Zr: 7.7 times as large on 5 values (mark 50%). This missed our marks. Films switch by nuclei and moving walls."], "members": [{"member": "Sr", "r²SCAN+rVV10": 51.6, "r²SCAN": 55.5, "PBEsol": 51.3, "LDA": 50.9, "HSE06": 62.5}, {"member": "Mg", "r²SCAN+rVV10": 52.2, "r²SCAN": 56.0, "PBEsol": 52.2, "LDA": 51.8}, {"member": "Ca", "r²SCAN+rVV10": 52.2, "r²SCAN": 52.1, "PBEsol": 48.7, "LDA": 44.8, "HSE06": 48.7}, {"member": "Ba", "note": "Its own record lists a doubt. ", "r²SCAN+rVV10": 51.4, "r²SCAN": 55.5, "PBEsol": 51.1, "LDA": 50.6, "HSE06": 61.8}]}, {"quantity": "the polarisation that reverses by the tetragonal structure, in μC/cm²", "methods_and_checks": ["DFT, from structures that the learned potential PET-MAD proposed. Each semilocal functional has its own relaxations, and any other method is a single point on those of r²SCAN+rVV10. The nearest checks against measurements follow, for r²SCAN+rVV10. The polarisation by the tetragonal route, against spontaneous ones inferred from Y-doped HfO2 films: 12% off on 3 values (mark 20%). This met our marks. That polarisation, against √3 times the remanent one of (111) HfO2 films with Ce, Y or Zr: 2.1 times as large on 5 values (mark 20%); the changes are 46% off; 2 of 2 go the right way. This missed our marks. A remanent value counts only the part of a film that is polar and switches."], "members": [{"member": "Sr", "r²SCAN+rVV10": 49.1, "r²SCAN": 47.5, "PBEsol": 49.7, "LDA": 51.8}, {"member": "Mg", "r²SCAN+rVV10": 50.1, "r²SCAN": 48.5, "PBEsol": 50.6, "LDA": 52.7}, {"member": "Ca", "r²SCAN+rVV10": 49.3, "r²SCAN": 47.8, "PBEsol": 50.0, "LDA": 52.0}, {"member": "Ba", "r²SCAN+rVV10": 48.6, "r²SCAN": 46.8, "PBEsol": 49.1, "LDA": 51.1}], "agreement": {"margin": 0.3, "all methods": {"on_each_member's_sign": {"agree": 4, "disagree": 0}, "on_each_pair's_order": {"agree": 5, "disagree": 0, "too_close_to_tell": 1}}, "r²SCAN against r²SCAN+rVV10": {"on_each_member's_sign": {"agree": 4, "disagree": 0}, "on_each_pair's_order": {"agree": 5, "disagree": 0, "too_close_to_tell": 1}, "mean_difference": -1.63, "mean_absolute_difference_as_percent_of_the_mean_size": 3.3, "mean_absolute_difference_in_changes_between_members_as_percent_of_their_mean_size": 19.1}, "PBEsol against r²SCAN+rVV10": {"on_each_member's_sign": {"agree": 4, "disagree": 0}, "on_each_pair's_order": {"agree": 5, "disagree": 0, "too_close_to_tell": 1}, "mean_difference": 0.575, "mean_absolute_difference_as_percent_of_the_mean_size": 1.2, "mean_absolute_difference_in_changes_between_members_as_percent_of_their_mean_size": 14.9}, "LDA against r²SCAN+rVV10": {"on_each_member's_sign": {"agree": 4, "disagree": 0}, "on_each_pair's_order": {"agree": 5, "disagree": 0, "too_close_to_tell": 1}, "mean_difference": 2.62, "mean_absolute_difference_as_percent_of_the_mean_size": 5.3, "mean_absolute_difference_in_changes_between_members_as_percent_of_their_mean_size": 14.9}}}, {"quantity": "the polarisation that reverses across the cation planes, in μC/cm²", "methods_and_checks": ["DFT, from structures that the learned potential PET-MAD proposed. Each semilocal functional has its own relaxations, and any other method is a single point on those of r²SCAN+rVV10. The nearest checks against measurements follow, for r²SCAN+rVV10. The polarisation by the tetragonal route, against spontaneous ones inferred from Y-doped HfO2 films: 12% off on 3 values (mark 20%). This met our marks. That polarisation, against √3 times the remanent one of (111) HfO2 films with Ce, Y or Zr: 2.1 times as large on 5 values (mark 20%); the changes are 46% off; 2 of 2 go the right way. This missed our marks. A remanent value counts only the part of a film that is polar and switches."], "members": [{"member": "Sr", "r²SCAN+rVV10": 65.5, "r²SCAN": 66.6, "PBEsol": 65.3, "LDA": 65.1}, {"member": "Mg", "r²SCAN+rVV10": 66.5, "r²SCAN": 67.6, "PBEsol": 66.2, "LDA": 66.1}, {"member": "Ca", "r²SCAN+rVV10": 66.3, "r²SCAN": 67.2, "PBEsol": 65.9, "LDA": 65.9}, {"member": "Ba", "r²SCAN+rVV10": 64.2, "r²SCAN": 65.7, "PBEsol": 64.4, "LDA": 64.0}], "agreement": {"margin": 0.3, "all methods": {"on_each_member's_sign": {"agree": 4, "disagree": 0}, "on_each_pair's_order": {"agree": 5, "disagree": 0, "too_close_to_tell": 1}}, "r²SCAN against r²SCAN+rVV10": {"on_each_member's_sign": {"agree": 4, "disagree": 0}, "on_each_pair's_order": {"agree": 5, "disagree": 0, "too_close_to_tell": 1}, "mean_difference": 1.15, "mean_absolute_difference_as_percent_of_the_mean_size": 1.8, "mean_absolute_difference_in_changes_between_members_as_percent_of_their_mean_size": 23.4}, "PBEsol against r²SCAN+rVV10": {"on_each_member's_sign": {"agree": 4, "disagree": 0}, "on_each_pair's_order": {"agree": 5, "disagree": 0, "too_close_to_tell": 1}, "mean_difference": -0.175, "mean_absolute_difference_as_percent_of_the_mean_size": 0.4, "mean_absolute_difference_in_changes_between_members_as_percent_of_their_mean_size": 24.7}, "LDA against r²SCAN+rVV10": {"on_each_member's_sign": {"agree": 4, "disagree": 0}, "on_each_pair's_order": {"agree": 5, "disagree": 0, "too_close_to_tell": 1}, "mean_difference": -0.35, "mean_absolute_difference_as_percent_of_the_mean_size": 0.5, "mean_absolute_difference_in_changes_between_members_as_percent_of_their_mean_size": 7.8}}}]}